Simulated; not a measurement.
{"formula": "Pd2Cu2AgAu2", "space_group": "C2/m", "property": "optical response and colour of a metal", "method": {"name": "r²SCAN", "program": "dft", "known_error": "In our tests on 21 metals, its reflectance near 633 nm missed the measured one by 4 percentage points in the median, but by 19 to 28 in copper, TiN and AuAl₂, and in an earlier test by 38 in VN."}, "notes": ["The spectrum is that of independent particles, without local fields or spin–orbit coupling. The free electrons' damping isn't calculated, but taken as 0.1 eV. The transitions between bands are smeared by 0.1 eV, and their lifetimes, which would smooth peaks and dips, are left out.", "A reflectance is a flat surface's at normal incidence, and the colour is that of its mirror reflection in daylight. They and ε are means over polarisations. The film is free-standing and has that mean ε, and the sunlight is AM1.5G. The sphere is far smaller than the wavelength, and a value for a range is a mean over photon energy.", "r²SCAN puts the filled d bands of Cu and Au too high, so any transitions from them begin too low, in a true metal by some tenths of an eV.", "The lowest plasmon is taken as the first energy at which ε₁ rises through zero with an ε₂ under 2, or under 5 if that zero is sharp."], "values": {"unscreened_plasma_energy_of_free_electrons_eV": 5.99, "least_unscreened_plasma_energy_over_polarisations_eV": 5.46, "polarisation_of_plasmon_and_onset": "in the direction in which the crystal conducts best", "lowest_plasmon_eV": null, "interband_onset_eV": null, "reflectance_percent": {"450 nm": 53, "550 nm": 57, "633 nm": 62, "650 nm": 63}, "permittivity_at_633_nm": {"ε1": -8.2, "ε2": 14}, "interband_ε2": {"0.5 eV": 81, "0.75 eV": 34, "1 eV": 21, "1.25 eV": 19, "1.5 eV": 18, "2 eV": 14, "3 eV": 9.4, "5 eV": 4.8}, "plasmonic_quality_−ε1/ε2_at_633_nm": 0.57, "colour_CIELAB": {"L*": 81, "a*": 2, "b*": 5, "C*": 6}, "sunlight_absorbed_by_an_opaque_piece_percent": 32, "daylight_through_a_10_nm_film_percent": 32, "width_of_hyperbolic_range_eV": 0.0, "absorption_of_a_small_sphere_in_water_um2_per_um3": {"400 to 700 nm": 22, "700 to 1350 nm": 5.0}, "mean_interband_ε2_from_800_to_2500_nm": 29}, "structure": {"cell": {"a": 8.862, "b": 4.01, "c": 5.951, "beta": 95.24}, "sites": [["Pd", "4i", 0.2926, 0, 0.8392], ["Cu", "4i", 0.1357, 0, 0.4294], ["Ag", "2a", 0, 0, 0], ["Au", "4i", 0.413, 0, 0.2971]], "relaxed_in": "r²SCAN", "starting_structure": "a calculated one from the Alexandria database"}, "ground_state": {"method": "r²SCAN", "program": "dft", "energy_above_hull_meV_per_atom": 37, "magnetic_order": "none"}, "notes_on_the_results": {"notes": ["The free electrons' plasma energy is 5.99 eV (6.9 at 21° from a, 5.5 along b and 5.5 at 16° from c). The plasmon is given for light polarised in the direction in which the crystal conducts best. That polarisation's ε₁ first rises through zero at 6.67 eV, but with an ε₂ of 3.3 that is too damped to count as a plasmon. With such a loss a zero counts only if its width is under a fifth of its energy, and this one's width is more than that energy. That polarisation has no plasmon up to 24 eV.", "For light polarised in the direction in which the crystal conducts best, the ε₂ of the transitions between bands is already over 1 at 0.3 eV, the lowest energy that is looked at, so no onset is given.", "At 633 nm, depending on the polarisation, the reflectance runs from 61 to 63%, a contrast of 2 points.", "The absorption of a small sphere of it in water has no strong, clear peak between 0.5 and 5 eV, but rises to 89 μm² per μm³ by 5 eV. The sphere's plasmon needs ε₁ near −3.5 and a small ε₂.", "From 6.02 eV to 6.68 eV, ε₁ is negative for one polarisation and positive for another. But to count as hyperbolic it has to be larger in size than ε₂ in both, and no such range is 0.05 eV wide. Within that stretch it comes nearest at 6.24 eV, where ε is −0.20 + 3.7i at 27° from a and 0.14 + 3.9i along b."]}, "run_times": {"this_property": ["r²SCAN single point with independent-particle optics (7 atoms, 576 k-points, 110 bands, k·p interpolation between the k-points): 2.4 min on 4 vCPUs (AMD EPYC)."]}}